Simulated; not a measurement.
{"formula": "Al", "space_group": "Fm-3m", "property": "dilute substitutional solute", "of": {"solute": "Sn"}, "method": {"name": "r²SCAN supercell, relaxed in a fixed cell and corrected for its strain", "program": "dft", "known_error": "In pure non-magnetic metals, plain r²SCAN missed 22 measured heats of solution by 0.13 eV on average and up to 0.5, 32 changes of volume by 0.6 Å³ and up to 3.8, with transition metals' the worst, and 18 bindings with a vacancy by 0.07 eV and up to 0.2, and all three heats at saturation were 0.3 to 0.7 eV too high."}, "notes": ["One atom of Sn took the place of one of Al in a supercell of 48 atoms that repeats every 9.8 Å, and the atoms were relaxed in the fixed cell.", "No site between the atoms was calculated. Each relaxation kept its starting symmetry, so a lower form with less would have been missed. Zero-point motion and the entropy of vibrations are left out."], "caution": "Some of these results are doubtful; see the notes after them.", "values": {"replaces": "Al", "heat_of_solution_from_its_element_eV": 1.14, "heat_of_solution_at_saturation_eV": 1.14, "change_of_volume_Å3_per_solute_atom": 11.0, "strongest_binding_with_a_neighbouring_vacancy_eV": 0.31}, "structure": {"cell": {"a": 3.993}, "sites": [["Al", "4a", 0, 0, 0]], "relaxed_in": "r²SCAN", "starting_structure": "a measured one from the Crystallography Open Database"}, "ground_state": {"method": "r²SCAN", "program": "dft", "energy_above_hull_meV_per_atom": 0, "magnetic_order": "none"}, "notes_on_the_results": {"notes": ["Its heat of solution is 1.14 eV, counted from grey Sn (space group Fd-3m). None of the compounds of Sn that were calculated would form first, so the heat at saturation is the same. The higher that is, the less dissolves. r²SCAN puts grey tin about 0.1 eV too low beside the metal, which raises a heat that is counted from it.", "Relaxing moves the nearest atoms: 12 Al by 0.08 Å outwards on average. By the cell's stress and the host's bulk modulus, each atom of Sn would swell the crystal by 11.0 Å³, or 69% of a mean atom's volume. For the fixed cell's strain, 0.03 eV has been taken off its energy there. For so large a misfit, larger cells changed the heats by up to 0.2 eV in our tests. No moment was put on the solute.", "Its binding energy with a vacancy of Al at 2.82 Å is 0.31 eV, so they attract. There the Sn moves 0.22 Å towards the empty site. That is counted from the solute and the vacancy in cells of their own, with every cell corrected for its strain.", "The remaining notes are on the crystal's structure and ground state.", "Learned potentials relaxed some other structures of this formula and put them higher, and DFT didn't calculate them, so one may still be lower."]}, "run_times": {"this_property": ["Choice of a supercell: 5 s on 16 vCPUs (Intel Xeon).", "r²SCAN single point, 3 runs (1 atom, 10,080 k-points): 21 to 46 s each on 4 vCPUs (Intel Xeon), summing to 1.8 min.", "r²SCAN single point, 3 runs (210 k-points): from 66 s to 2.5 min (both of those: 47 atoms) on 16 vCPUs (Intel Xeon), summing to 5.9 min.", "r²SCAN relaxation in a fixed cell, 6 runs (3×3×3 k-mesh): from 11 s (48 atoms, 3 steps) to 56 s (48 atoms, 4 steps) on 16 vCPUs (Intel Xeon), summing to 2.6 min.", "Together these used 2.4 vCPU-hours.", "Its runs, timed or not, include those on the perfect crystal, but not any shared ones behind its elements' energies and its competing phases."]}}